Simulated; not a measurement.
{"formula": "CuHg2GaTe4", "space_group": "I-42m", "property": "quasiparticle band gap", "method": {"name": "G₀W₀ from HSE06 with the DFT code's correction for the incomplete basis, without phonons or spin–orbit coupling", "program": "The DFT code, with the basis correction from", "known_error": "In our tests on 40 compounds of Cu, G₀W₀ from HSE06 with the basis correction and the self-energy's diagonal alone missed 27 measured band gaps by 0.2 eV on average (by 5% in the median) and by 0.9 at worst, and was too wide in 20 and too narrow in 7. It lay from 0.15 eV above to 0.96 eV above the 13 measured optical gaps, which excitons can lower, and differed from them by 14% in the median. Spin–orbit coupling was included in 1 of those tests."}, "notes": ["Spin–orbit coupling on Hg and Te can narrow the gap by tenths of an eV or more where their p or d states form a band edge, above all a degenerate one."], "caution": "The crystal's structure or ground state is in some doubt; see the notes after the results.", "values": {"band_gap_eV": 0.75, "gap_type": "direct", "valence_top_at": "Γ", "conduction_bottom_at": "Γ", "least_direct_gap_eV": 0.75, "numerical_error_eV": 0.25, "quasiparticle_weight_at_valence_top": 0.75, "quasiparticle_weight_at_conduction_bottom": 0.77, "gap_between_the_same_states_in_HSE06_eV": 0.59, "gap_between_the_same_states_with_bare_exchange_eV": 5.5, "band_gap_with_spin_orbit_eV": null}, "structure": {"cell": {"a": 6.214, "c": 12.686}, "sites": [["Cu", "2a", 0, 0, 0], ["Hg", "4d", 0, 0.5, 0.25], ["Ga", "2b", 0, 0, 0.5], ["Te", "8i", 0.245, 0.245, 0.1117]], "relaxed_in": "r²SCAN+rVV10", "starting_structure": "a calculated one, made by putting other elements into a structure from the Materials Project or the Crystallography Open Database and relaxing it with the learned potential PET-OMat"}, "ground_state": {"method": "r²SCAN+rVV10", "program": "dft", "energy_above_hull_meV_per_atom": 13, "band_gap_eV": 0.08, "band_gap_with_spin_orbit_eV": 0.0, "magnetic_order": "none"}, "notes_on_the_results": {"notes": ["On 75 k-points, with the screening and the empty bands cut off at 100 eV, G₀W₀'s gap is an unconverged 0.63 eV between the final edge states. Extrapolating the mesh, from 32 and 75 points, changes that by +0.05 eV. The DFT code's own correction for the incomplete basis, taken from two further runs on that finer mesh, one without it and one with it and with the program's own choice of bands and screening cutoff, changes it by +0.07 eV. The numerical error is about ±0.25 eV, mostly from the basis. The basis's share of that error isn't measured for this crystal, but is taken as 40% of the correction, and at least 0.25 eV.", "The compact d levels of Cu converge very slowly with the basis in GW, so where they form a band edge, the gap rests on the DFT code's correction for that basis, and may be off by a few tenths of an eV.", "Spin–orbit coupling leaves r²SCAN with little or no gap, so its effect isn't estimated.", "The gap with spin–orbit coupling isn't given. The coupling's effect is taken from r²SCAN's band edges, and without a hybrid the crystal has hardly any gap.", "As is usual, this G₀W₀ takes only the self-energy's diagonal, and linearises the quasiparticle equation. The weights Z are from the runs without the basis correction.", "The DFT code gives the quasiparticle levels and their correction for the basis, and our own scripts extrapolate them in k-points and interpolate them onto a denser mesh of k-points.", "The remaining notes are on the crystal's structure and ground state.", "Another structure of this formula, one from Alexandria in space group I-4, lies 13 meV per atom below the crystal."]}, "run_times": {"this_property": ["G₀W₀@HSE06 quasiparticle energies with their ground state (8 atoms, 32 k-points, 624 bands, 100 eV screening cutoff): 49 s on 16 vCPUs (AMD EPYC).", "G₀W₀@HSE06 quasiparticle energies with their ground state (8 atoms, 75 k-points, 624 bands, 100 eV screening cutoff): 39 s on 60 vCPUs (AMD EPYC).", "r²SCAN+rVV10 single point with band energies (8 atoms, 200 k-points, bands at 11 k-points): 19 s on 4 vCPUs (AMD EPYC).", "G₀W₀@HSE06 quasiparticle energies without the basis correction, with their ground state (8 atoms, 75 k-points, 624 bands, 100 eV screening cutoff): 4.6 min on 4 vCPUs (Intel Xeon).", "G₀W₀@HSE06 quasiparticle energies with the basis correction, with their ground state (8 atoms, 75 k-points, 387 bands, 100 eV screening cutoff): 4.3 min on 4 vCPUs (Intel Xeon).", "r²SCAN single point, 2 runs (8 atoms): 10 s (36 k-points) and 14 s (147 k-points) on 4 vCPUs (AMD EPYC).", "r²SCAN single point with band energies, 3 runs (8 atoms, 5×5×5 k-mesh): from 10 s (bands at 3 k-points) to 32 s (bands at 61 k-points) on 4 vCPUs (AMD EPYC), summing to 54 s.", "r²SCAN+SOC single point with band energies (8 atoms, 75 k-points, with a search for the band edges over many further k-points): 67 s on 16 vCPUs (AMD EPYC).", "r²SCAN single point with band energies (8 atoms, 5×5×5 k-mesh, bands at 2 k-points): 9 s on 4 vCPUs (AMD EPYC).", "Together these used 1.9 vCPU-hours."]}}